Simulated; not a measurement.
{"formula": "LaMg6Zn4", "space_group": "P-6m2", "property": "electric field gradients and quadrupole couplings", "method": {"name": "r²SCAN", "program": "dft", "known_error": "In our tests on 74 crystals, 83 quadrupole couplings of various elements lay typically 10% from the measured ones, and within 25% four times in five, though small ones can be far off."}, "notes": ["The gradients are for atoms at rest. Vzz is the tensor's principal value of largest size. A coupling is the size of eQVzz/h, for the isotope's tabulated quadrupole moment Q (Stone, IAEA, INDC(NDS)-0833, 2021). A site's number counts its element's sites in the structure's order."], "caution": "Some of these results are doubtful; see the notes after them.", "values": {"sites": {"La": {"Vzz_1e21_V_per_m2": -3.32, "asymmetry": 0.0, "Vzz_axis": "along c", "isotope": "139La", "quadrupole_coupling_size_MHz": 16.5, "highest_NQR_line_MHz": 3.54}, "Mg1": {"Vzz_1e21_V_per_m2": 0.42, "asymmetry": 0.39, "isotope": "25Mg", "quadrupole_coupling_size_MHz": 2.02, "highest_NQR_line_MHz": 0.59}, "Mg2": {"Vzz_1e21_V_per_m2": -0.23, "asymmetry": 0.11, "isotope": "25Mg", "quadrupole_coupling_size_MHz": 1.11, "highest_NQR_line_MHz": 0.331}, "Zn1": {"Vzz_1e21_V_per_m2": -3.41, "asymmetry": 0.0, "isotope": "67Zn", "quadrupole_coupling_size_MHz": 10.0, "highest_NQR_line_MHz": 3.01}, "Zn2": {"Vzz_1e21_V_per_m2": -1.06, "asymmetry": 0.45, "isotope": "67Zn", "quadrupole_coupling_size_MHz": 3.14, "highest_NQR_line_MHz": 0.907}}}, "structure": {"cell": {"a": 7.628, "c": 4.474}, "sites": [["La", "1a", 0, 0, 0], ["Mg", "3j", 0.5321, 0.4679, 0], ["Mg", "3k", 0.2014, 0.7986, 0.5], ["Zn", "1c", "1/3", "2/3", 0], ["Zn", "3k", 0.788, 0.212, 0.5]], "relaxed_in": "r²SCAN", "starting_structure": "a calculated one from the Alexandria database"}, "ground_state": {"method": "r²SCAN", "program": "dft", "energy_above_hull_meV_per_atom": 13, "magnetic_order": "none"}, "notes_on_the_results": {"notes": ["At La, a coarser mesh of k-points changes the gradient by 6%.", "At Mg1, Mg2, Zn1 and Zn2, a coarser mesh of k-points may change the gradient by up to a quarter, or by 0.04 × 10²¹ V/m² where it is small."]}, "run_times": {"this_property": ["r²SCAN single point with electric field gradients (11 atoms, 1,134 k-points): 16 s on 16 vCPUs (AMD EPYC).", "r²SCAN single point with electric field gradients (11 atoms, 539 k-points): 35 s on 4 vCPUs (AMD EPYC).", "Together these used 6.6 vCPU-minutes."]}}